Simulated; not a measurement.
{"formula": "CsRb2MoF6", "space_group": "P2_1/c", "property": "Bader charges", "method": {"name": "r²SCAN+U (U = 2.7 eV on Mo), with Bader's analysis of the density", "program": "our DFT code", "known_error": "In our tests on over 100 crystals, our DFT code's and VASP's mean charges of an element differed by 0.01 e in the median, and by about 0.3 e at most, in perchlorates, where our DFT code's match a calculation with all the electrons."}, "notes": ["A Bader charge is not an oxidation state: in a salt it's usually smaller, and in an alloy it also counts how the atoms share the space.", "Our own script averages the atoms' charges, and gives any maximum of the density on a bond between two like atoms of a non-metal or metalloid to those atoms.", "The remaining notes are on the crystal's structure and ground state.", "The gap in r²SCAN+U may be too narrow, but a U on Mo or W can also open a gap in a crystal that is really a metal.", "r²SCAN+U can choose the wrong magnetic order, or give one to a crystal that really has none."], "caution": "The crystal's structure or ground state is in some doubt; see the notes after the results.", "values": {"mean_charges_e": {"Cs": 0.92, "Rb": 0.91, "Mo": 2.15, "F": -0.82}, "mean_basin_volumes_Å3": {"Cs": 35.7, "Rb": 26.9, "Mo": 13.0, "F": 17.3}}, "structure": {"cell": {"a": 6.509, "b": 6.944, "c": 11.154, "beta": 124.31}, "sites": [["Cs", "2a", 0, 0, 0], ["Rb", "4e", 0.2234, 0.0479, 0.7398], ["Mo", "2d", 0.5, 0, 0.5], ["F", "4e", 0.2014, 0.1598, 0.4635], ["F", "4e", 0.2647, 0.7379, 0.9134], ["F", "4e", 0.4137, 0.0794, 0.2974]], "relaxed_in": "r²SCAN+U (U = 2.7 eV on Mo)", "starting_structure": "a calculated one from the Alexandria database"}, "ground_state": {"method": "r²SCAN+U", "program": "our DFT code", "energy_above_hull_meV_per_atom": 25, "magnetic_order": "ferromagnetic", "kind_of_order_is_decided_in_this_method": false}, "notes_on_the_results": {"notes": ["The remaining notes are on the crystal's structure and ground state.", "The magnetic order is undecided, since the lowest states are too close to rank with confidence.", "The gap depends on the order: in r²SCAN+U and on the same k-points, another state, with opposed spins and no net moment, has a gap that is 0.08 eV wider."]}, "run_times": {"this_property": ["Our DFT code, r²SCAN+U single point with Bader charges (20 atoms, 100 k-points, spin-polarised): 73 s on 16 vCPUs (Intel Xeon)."]}}